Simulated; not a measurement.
{"fragment": "H2O2", "formula": "H2O2", "covered_by": "Cl*, 8 in the cell, or 7.8 a nm²", "face": "Ir(111)", "about": "Part of a network of reactions for the thermal atomic layer deposition of Ir on itself. The slab was cut from the crystal at rev-vdW-DF2's lattice (a = 3.859 Å), and is 11.1 Å thick, with its lowest 67% of atoms held. In rev-vdW-DF2's tests of this slab with Cl, CO and an adatom, a finer k-mesh than the energies' moved an energy of adsorption by up to 0.02 eV (1.0%), a wider cell (where the site was the same) by 0.05 eV (2.3%), and more held layers by 0.06 eV (2.9%), where the percentages are of those energies' mean size.", "method": "Plane-wave PAW DFT in our DFT code. rev-vdW-DF2 made the structures and vibrations, from starts that learned potentials proposed, and r²SCAN+rVV10, optB88-vdW and RPBE are single points on those structures. optB88-vdW is close kin to rev-vdW-DF2, so their agreement shows little. RPBE has no dispersion, so it binds large fragments too weakly, to the slab and to each other. A star marks what is adsorbed. Energies are electronic, with no zero-point energy unless they say so. PET-MAD ran with D3 dispersion. The slab is Ir96, with its lowest 64 atoms held, in a cell of 1.03 nm² by 30 Å, with a dipole correction. Its k-mesh is 2×2 shifted for structures and 3×3 shifted for energies, which are extrapolated from a Gaussian smearing of 0.2 eV. Each energy had a search for lower electronic states. rev-vdW-DF2's also tested for a magnet, and the other methods have spin only where it found one. In a bond or a structure the slab's atoms are marked (s) and the layer's (l), and z is from the slab's highest atom under the layer alone. Atoms count as bonded within 1.22 times the sum of their covalent radii plus 0.1 Å, and hollows of different stacking aren't told apart. Wavenumbers are with the slab held still, so by the reduced mass the stretch of a bond to one of its atoms is too low, by up to about half where that atom is much the lighter. The layer is held still too, so the stretch of a heavy atom's bond to one of its light atoms can be several times too low. The layer's copies are spectators, and whatever the equation names is added to them. Every structure has that same count, which stay whole on the slab but are arranged anew, and its energy is taken against the layer alone, as its own search arranged it, which needn't be the lowest way. What is added can squeeze the spectators into the rest of a small cell, which can cost more than on a wide face at this coverage. Only a metal atom that is added, bare or in a complex, may bond to spectators, and not if one of its ligands is their like. Any other bond to one counts as another species, and so as another step. Whether such a layer would form, or last at a process's temperature, isn't tested here.", "the_layer_alone_in_rev-vdW-DF2": {"copies_by_their_bonds": {"Cl to 1 Ir": 4, "Cl to 3 Ir": 4}}, "known_errors": ["Against 9 binding energies of H, O and small molecules on Ru, Rh and Ir, derived from measurements, the mean absolute error was 0.33 eV (29% of the mean size) in rev-vdW-DF2, 0.49 (43%) in r²SCAN+rVV10, 0.33 (29%) in optB88-vdW and 0.29 (25%) in RPBE. In rev-vdW-DF2, all of them were too strong. RPBE's error is mostly that of NH₃ and two alkanes, which it binds too weakly or not at all. In rev-vdW-DF2, 7 differences between them of over 0.2 eV (0.61 on average) were 25% off, and 100% had the right sign. So rev-vdW-DF2 missed our pass mark (0.2 eV and 25%, with differences under 50% off and 85% right in sign). Trends between faces are barely tested. No measured case had a halogen, a precursor or a large ligand, or was on Mo or a compound.", "That check is of clean faces. Among spectators only two values were checked, water's binding among O on Ru and CO's barrier to burning among O on Rh (with 0.44 of a layer, against the measured 0.5), and the mean absolute error was 0.18 eV (20% of the mean size) in rev-vdW-DF2, 0.33 (37%) in r²SCAN+rVV10, 0.18 (21%) in optB88-vdW and 0.27 (30%) in RPBE. These are too few for a pass.", "A lower arrangement may exist. A fragment that is no step's reactant has seldom had such a start.", "Of 161 random states and tops on covered faces, a search twice as long from another seed found one lower by over 0.1 eV for 29 (18%), by 1.12 eV at most, and only a higher one for 25. It found one for 1 of the 2 that had none.", "In 14 random cases with no spin in the narrower cells, VASP's r²SCAN+rVV10 gave the saddles' heights over their two ends within 0.008 eV of this program's on average (1.0% of their mean size), and 0.04 eV at worst."], "search": "The learned potential PET-MAD relaxed 72 starts, and then 32 changes to the lowest. Some were set aside, as it broke up (3 starts). Another learned potential relaxed the lowest again. DFT relaxed 5 of the proposed structures.", "reaction": "H2O2(g) → H2O2*", "its_energy_eV": {"covered": {"rev-vdW-DF2": -0.6, "r²SCAN+rVV10": -0.8, "optB88-vdW": -0.66, "RPBE": 0.26, "range": "1.06 eV, 183% of their mean size (0.20 eV without RPBE)", "signs": "differ, but only by RPBE's"}, "clean": {"rev-vdW-DF2": -0.66, "r²SCAN+rVV10": -0.84, "optB88-vdW": -0.66, "RPBE": -0.08}}, "rise_from_the_clean_face_eV": {"rev-vdW-DF2": 0.06, "r²SCAN+rVV10": 0.04, "optB88-vdW": 0.0, "RPBE": 0.33, "range": "0.33 eV, 307% of their mean size (0.06 eV without RPBE)", "signs": "too near zero to tell"}, "in_rev-vdW-DF2": {"bonded": "O to 1 Ir", "bonded_on_the_clean_face": "O to 1 Ir", "bonds_to_the_slab_Å": {"O3–Ir(s)": [2.15]}, "own_bonds_Å": {"O1–H2": 1.0, "O1–O3": 1.46, "O3–H4": 1.02}, "bader_charge_e": 0.05, "bader_charges_e": {"O1": -0.52, "H2": 0.56, "O3": -0.58, "H4": 0.58}, "work_function_eV": {"the_layer_alone": 6.01, "with_it": 5.83}, "wavenumbers_cm-1": "119 167 200 219 368 579 777 841 1317 1422 2749 3164", "to_the_nearest_spectators_Å": ["H4–Cl(l) 1.93", "H2–Cl(l) 2.09", "O1–Cl(l) 3.28"], "structure_Å": "O1 0.00 0.00 3.02; H2 -1.00 -0.01 2.91; O3 0.36 1.09 2.12; H4 -0.17 1.91 2.45; Ir(s) 0.04 0.96 0.00; Cl(l) -1.13 3.57 2.37; Cl(l) -2.91 0.62 2.34; Cl(l) -1.24 -2.83 1.92"}, "run_times": ["a search for a fragment's layers with the learned potential PET-MAD (112 atoms): 2,053 s on 16 vCPUs (AMD EPYC).", "anneals by molecular dynamics, and relaxations with a learned potential, and not DFT (104 atoms): 101 s on one shared H100.", "relaxations with a learned potential, and not DFT, 2 runs (104 to 108 atoms): 1 s each on one shared H100.", "rev-vdW-DF2 relaxation of a slab in our DFT code, 10 runs (104 to 108 atoms): 65 to 290 s each on 16 vCPUs (AMD EPYC, Intel Xeon).", "rev-vdW-DF2 single point on a slab in our DFT code, with a search for lower electronic states, 4 runs (104 to 108 atoms): 75 to 780 s each on 16 vCPUs (AMD EPYC).", "a search for a fragment's poses with the learned potential PET-MAD (100 atoms): 318 s on 16 vCPUs (AMD EPYC).", "a search for a fragment's poses among spectators with the learned potential PET-MAD (108 atoms): 789 s on 16 vCPUs (Intel Xeon).", "r²SCAN+rVV10 single point on a slab in our DFT code, with a search for lower electronic states, 2 runs (104 to 108 atoms): 224 to 359 s each on 16 vCPUs (AMD EPYC).", "optB88-vdW single point on a slab in our DFT code, with a search for lower electronic states, 2 runs (104 to 108 atoms): 101 to 125 s each on 16 vCPUs (AMD EPYC).", "RPBE single point on a slab in our DFT code, with a search for lower electronic states, 2 runs (104 to 108 atoms): 49 to 64 s each on 16 vCPUs (AMD EPYC).", "rev-vdW-DF2 force constants of an adsorbate by finite differences in our DFT code (108 atoms): 845 s on 16 vCPUs (AMD EPYC)."]}